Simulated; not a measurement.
{"formula": "NaTl2TiBr6", "space_group": "P-1", "property": "refractive index and optical absorption", "method": {"name": "r²SCAN+U+rVV10 by independent particles, moved to HSE06's gap, without excitons, local fields, phonons or spin–orbit coupling", "program": "dft", "known_error": "We have no test on magnets, and in our tests on 54 other crystals with direct gaps over 1.2 eV, it missed the refractive index measured below the gap by 3% on average."}, "notes": ["In a magnet one shift for all transitions is crude, and those within an ion's own shell, which colour many such crystals, are missing. If p, d or f levels of Tl form a band edge, spin–orbit coupling mixes them, which can brighten a weak or forbidden transition, though not one that parity forbids, and can shrink the spread between polarisations.", "HSE06 can hold up moments and open a false gap in a compound that is really a metal, as many with one d electron or a mixed valence are.", "The onsets share the error of HSE06's gap. In our tests on 44 magnetic insulators of 3d metals, HSE06 missed the measured gap, mostly an edge of absorption, by 0.7 eV on average, and was usually too wide.", "Coordinates of k are in the reciprocal axes of the conventional cell.", "The remaining notes are on the crystal's structure and ground state.", "In our tests on five chlorides and bromides, the gap in r²SCAN with a U was up to 1.5 eV too narrow.", "r²SCAN+U+rVV10 can choose the wrong magnetic order, or give one to a crystal that really has none.", "A U can give moments to a compound with one d electron that really has none, as it does the metal SrVO₃, and VO₂, whose ions really pair.", "With a U, an order of the d orbitals can distort a crystal far more than it really does."], "caution": "Some of these results are doubtful; see the notes after them.", "values": {"refractive_index_at_long_wavelengths": 2.03, "electronic_permittivity": 4.1, "refractive_index_at_589_nm": 2.1, "refractive_index_at_589_nm_by_polarisation": {"at 41° from c": 2.08, "at 22° from b": 2.1, "at 21° from a": 2.13}, "birefringence_at_long_wavelengths": 0.031, "birefringence_at_589_nm": 0.042, "abbe_number": null, "onset_of_direct_absorption_at_1_per_μm_eV": 2.73, "onset_above_band_gap_eV": 0.33, "onset_of_direct_absorption_at_10_per_μm_eV": 3.88, "direct_absorption_at_589_nm_per_μm": 0, "efficiency_of_an_ideal_solar_cell_0.5_μm_thick_by_direct_absorption_percent": 3.0}, "structure": {"cell": {"a": 7.363, "b": 7.441, "c": 7.498, "alpha": 119.47, "beta": 90.85, "gamma": 117.45}, "sites": [["Na", "1a", 0, 0, 0], ["Tl", "2i", 0.2646, 0.5069, 0.7389], ["Ti", "1f", 0.5, 0, 0.5], ["Br", "2i", 0.1814, 0.9546, 0.3001], ["Br", "2i", 0.2905, 0.5235, 0.3011], ["Br", "2i", 0.3327, 0.0236, 0.8068]], "relaxed_in": "r²SCAN+U+rVV10 (U = 1.4 eV on Ti)", "starting_structure": "a calculated one from the Alexandria database"}, "ground_state": {"method": "r²SCAN+U+rVV10", "program": "dft", "energy_above_hull_meV_per_atom": 3, "magnetic_order": "ferromagnetic", "kind_of_order_is_decided_in_this_method": false}, "notes_on_the_results": {"notes": ["Every transition is moved up by 0.92 eV, which makes the least direct gap 2.62 eV, as in HSE06. The band gap in HSE06 is 2.40 eV, and without phonons nothing is absorbed between the two.", "The transition across r²SCAN+U+rVV10's least direct gap, at a point near k = (0, 0.58, −0.24), is forbidden or nearly so: its Kane energy 2|p|²/m is under 0.01 eV. The first transition at that point whose mean Kane energy is 1 eV or more lies 3.01 eV higher.", "Some polarisation reaches 1 per μm at 2.71 eV, but from 2.86 to 3.46 eV none does, and only at 3.54 eV do they all. The first polarisation lies at 35° from a and the last at 59° from b, 89° apart. In between, the strongest absorption falls back to 0.00 per μm, at 3.08 eV.", "Up to 10 eV, the mean ε₂, smoothed by 0.1 eV, has a peak of 7.0 at 7.1 eV.", "The mean index rises by 0.0708 from 656 to 486 nm, for an Abbe number of 15.6, which doesn't count, since the crystal absorbs at or near those wavelengths.", "Sunlight (AM1.5G) offers 7.5 mA/cm² above the band gap of 2.40 eV, of which a film 500 nm thick on a mirror, with no reflection at its front, absorbs 1.6 by direct transitions. With only the radiative loss of a perfect absorber with that gap, a film's efficiency would be 3.0%.", "A weaker band lies below the main absorption, and the onset at 1 per μm may be either's.", "The remaining notes are on the crystal's structure and ground state.", "The crystal's relaxation began in space group R3 with 10 atoms in the primitive cell, and didn't keep that symmetry.", "The magnetic order is undecided, since the lowest states are too close to rank with confidence. The spins lie 7.4 Å or more apart and hardly couple, so they would be paramagnetic at all but the lowest temperatures.", "The gap depends on the order: in r²SCAN+U+rVV10 and on the same k-points, another state, with opposed spins and no net moment, has a gap that is 0.13 eV wider."]}, "run_times": {"this_property": ["HSE06 single point with band energies (10 atoms, 3×3×3 k-mesh, bands at 9 k-points, spin-polarised): 1.7 min on 16 vCPUs (Intel Xeon).", "r²SCAN+U+rVV10 single point with independent-particle optics (10 atoms, 144 k-points, 72-point k-mesh for the optics, 104 bands, k·p interpolation between the k-points, spin-polarised): 78 s on 16 vCPUs (Intel Xeon).", "r²SCAN+U+rVV10 single point with independent-particle optics (10 atoms, 144 k-points, 1 k-point for the optics, 25 empty bands, spin-polarised): 81 s on 16 vCPUs (Intel Xeon).", "Together these used 70 vCPU-minutes."]}}